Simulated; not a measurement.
{"formula": "SnO", "space_group": "P2_12_12_1", "property": "Bader charges", "method": {"name": "r²SCAN, with Bader's analysis of the density", "program": "our DFT code", "known_error": "In our tests on over 100 crystals, our DFT code's and VASP's mean charges of an element differed by 0.01 e in the median, and by about 0.3 e at most, in perchlorates, where our DFT code's match a calculation with all the electrons."}, "notes": ["A Bader charge is not an oxidation state: in a salt it's usually smaller, and in an alloy it also counts how the atoms share the space.", "Our own script averages the atoms' charges, and gives any maximum of the density on a bond between two like atoms of a non-metal or metalloid to those atoms.", "The values leave out spin–orbit coupling."], "caution": "The crystal's structure or ground state is in some doubt; see the notes after the results.", "structure": {"cell": {"a": 4.979, "b": 5.519, "c": 11.438}, "sites": [["Sn", "4a", 0.148, 0.0026, 0.4841], ["Sn", "4a", 0.2106, 0.6855, 0.7511], ["O", "4a", 0.0111, 0.0465, 0.3088], ["O", "4a", 0.1931, 0.6537, 0.9376]], "relaxed_in": "r²SCAN", "starting_structure": "a calculated one from the Alexandria database"}, "values": {"mean_charges_e": {"Sn": 1.32, "O": -1.32}, "mean_basin_volumes_Å3": {"Sn": 23.5, "O": 15.8}}, "ground_state": {"method": "r²SCAN", "program": "our DFT code", "energy_above_hull_meV_per_atom": 111, "magnetic_order": "none"}, "notes_on_the_results": {"notes": ["The remaining notes are on the crystal's structure and ground state.", "Another structure of this formula, a measured one (COD 1100021) in space group P4/nmm, lies 71 meV per atom below the crystal.", "At its size, the gap in r²SCAN is typically 20 to 40% too narrow, by our tests, and can be under half the real one."]}, "run_times": {"this_property": ["Our DFT code, r²SCAN single point with Bader charges (16 atoms, 144 k-points): 47 s on 4 vCPUs (AMD EPYC)."]}}